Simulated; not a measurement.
{"material": "amorphous Ta₅₄Mg₃₇Hf₉ oxide", "family": "amorphous high-κ oxides", "design": {"base": "Ta", "second": "Hf", "second_percent": 9, "third": "Mg", "third_percent": 37, "fourth": null, "fourth_percent": 0, "nitrogen": 0}, "nominal_atomic_percent": {"Hf": 3.1, "Mg": 12.76, "O": 65.52, "Ta": 18.62}, "method": "One cell of this glass, which learned potentials quenched from the melt and DFT then relaxed. One cell's values scatter about the glass's. Springs kept the hot anions from pairing. So fast a quench leaves more disorder than a real glass has, and the composition may really crystallise or unmix. VASP then calculated the cells in r²SCAN+rVV10 at one k-point, without spin. A learned potential proposes how the ions follow a strain or a field, and directions in which it slides are pinned. That can leave one cell's modulus a fifth too high. The moduli are Voigt's averages, an upper bound. Neighbours are counted within 1.32 times the cation's usual distance to its three nearest anions, and their means are over the cations. The mean bond length averages each kind of bond's median. The formation energy is from the elements' crystals and molecules, with no correction. The electrons' responses are plain r²SCAN's. The spectrum is of independent electrons on a finer mesh, with the empty bands raised by HSE06's shift. Tauc's line is fitted where α is 30,000 to 200,000 per cm, and no gap is given where it ends well below the cells' lowest transitions. The index is at 633 nm, from ε∞ in a finite field, with that spectrum's dispersion.", "check_against_measurements": {"summary": "Against measurements on dense films and bulk glasses of oxides and oxynitrides, this method's mean error, and its root-mean-square error in a change, were: density 1% low and 5% (45 cases); Young's modulus 18% low and 21% (29 cases); index 1% high and 3% (34 cases); dielectric constant κ 3% low and 37% (76 cases); Tauc gap 13% low and 23% (31 cases, and 1 with no value). Over amorphous materials of all sorts, they were 1% high and 2% for 50 bond lengths, and 1% high and 13% for 53 coordination numbers. No formation energy or thermal conductivity was compared.", "properties": {"density": {"bar": "met", "least_change_taken_as_resolved": "12%"}, "Young's modulus": {"bar": "missed, with an error in a change of 21% (23% among films), against a bar of 11% and 64% for predicting no change", "least_change_taken_as_resolved": "26%"}, "refractive index": {"bar": "missed, with an error in a change of 4.1% among films, against a bar of 3.5% and 19% for predicting no change", "least_change_taken_as_resolved": "7%"}, "dielectric constant κ": {"bar": "missed, with an error in a change of 37% (45% among films), against a bar of 15% and 90% for predicting no change", "least_change_taken_as_resolved": "57%"}, "Tauc gap": {"bar": "missed, with an error in a change of 23%, against a bar of 9% and 39% for predicting no change", "least_change_taken_as_resolved": "26%"}, "mean bond length": {"bar": "missed, with an error in a change of 2.7% among films, against a bar of 2% and 22% for predicting no change", "least_change_taken_as_resolved": "4%"}, "mean coordination number": {"bar": "missed, with an error in a change of 13% (15% among films), against a bar of 10% and 69% for predicting no change", "least_change_taken_as_resolved": "17%"}}}, "atoms_in_the_cell": {"Hf": 3, "Mg": 12, "O": 63, "Ta": 18}, "density_g_per_cm3": 6.904, "youngs_modulus_gpa": 109.333, "mean_coordination": 5.424, "mean_bond_length_angstrom": 2.005, "formation_energy_ev_per_atom": -3.111, "bulk_modulus_gpa": 92.071, "shear_modulus_gpa": 41.984, "failures": [], "structure_from_the_learned_potential": {"cubic_cell_side_angstrom": 10.728, "positions_angstrom": {"Hf": [[6.858, 0.892, 10.645], [6.217, 9.898, 5.265], [9.751, 6.768, 7.201]], "Mg": [[0.87, 5.88, 2.383], [8.125, 10.708, 2.793], [3.328, 5.793, 7.91], [2.367, 1.742, 0.447], [6.861, 5.513, 2.473], [9.426, 1.624, 8.638], [8.151, 4.437, 8.9], [2.982, 0.489, 5.345], [1.975, 4.934, 5.178], [2.825, 7.357, 0.173], [8.186, 9.464, 8.392], [0.556, 8.805, 1.442]], "O": [[2.408, 2.278, 2.67], [0.88, 6.877, 0.759], [3.639, 0.303, 1.149], [9.887, 5.658, 8.966], [8.024, 4.242, 1.577], [1.492, 9.015, 10.369], [7.109, 9.005, 6.825], [9.788, 8.035, 5.466], [9.438, 2.69, 5.409], [4.596, 8.494, 0.046], [6.986, 7.995, 9.101], [5.322, 6.314, 3.794], [0.177, 0.248, 8.984], [3.795, 3.25, 0.692], [5.11, 8.09, 5.729], [0.369, 2.155, 7.319], [1.098, 7.39, 6.942], [4.975, 9.52, 3.605], [0.628, 9.978, 6.33], [8.762, 0.693, 6.74], [8.688, 6.084, 3.476], [7.802, 2.941, 7.666], [7.094, 0.875, 4.655], [3.583, 3.973, 4.606], [3.439, 8.089, 2.274], [2.854, 1.536, 9.282], [9.897, 8.469, 8.4], [3.094, 1.742, 6.888], [7.773, 6.301, 7.219], [6.797, 7.067, 1.265], [8.183, 0.308, 9.432], [4.436, 5.833, 0.19], [2.586, 6.804, 4.884], [3.996, 3.968, 8.589], [2.783, 9.679, 8.06], [1.351, 3.675, 9.641], [5.474, 3.953, 2.937], [6.204, 2.72, 10.289], [6.406, 10.279, 1.425], [7.459, 4.072, 4.788], [0.003, 4.562, 1.064], [2.735, 5.325, 2.349], [1.181, 10.373, 2.451], [2.108, 6.249, 9.38], [0.478, 7.724, 3.472], [0.54, 4.868, 3.949], [9.87, 0.384, 4.037], [5.67, 2.787, 5.945], [9.941, 2.891, 3.054], [5.287, 5.589, 6.41], [0.393, 1.815, 1.049], [4.738, 7.077, 8.448], [1.318, 1.484, 4.812], [9.2, 3.098, 9.946], [4.769, 0.052, 6.376], [6.538, 5.282, 9.676], [8.268, 1.402, 1.388], [2.673, 9.305, 4.847], [7.641, 8.99, 4.009], [9.375, 8.948, 2.065], [9.919, 5.161, 6.024], [2.067, 4.517, 7.014], [5.372, 0.195, 9.297]], "Ta": [[3.948, 0.386, 8.143], [0.657, 1.313, 2.88], [7.593, 2.318, 5.946], [1.98, 2.907, 7.979], [6.156, 7.306, 7.246], [4.968, 4.115, 10.12], [10.451, 0.867, 5.808], [1.155, 8.268, 5.27], [3.585, 3.769, 2.559], [5.937, 7.075, 10.4], [0.889, 9.388, 8.67], [4.625, 9.626, 1.607], [9.519, 4.366, 4.361], [4.081, 7.697, 4.064], [5.432, 4.373, 4.995], [9.317, 3.059, 1.101], [9.13, 7.937, 3.604], [0.615, 5.396, 10.159]]}}, "structure_relaxed_by_dft": {"cubic_cell_side_angstrom": 10.699, "positions_angstrom": {"Hf": [[6.82, 0.903, 10.639], [6.238, 9.88, 5.283], [9.694, 6.691, 7.082]], "Mg": [[0.886, 5.922, 2.349], [8.11, 10.669, 2.77], [3.329, 5.8, 7.81], [2.377, 1.712, 0.429], [6.892, 5.472, 2.585], [9.352, 1.683, 8.611], [8.123, 4.489, 8.815], [3.053, 0.477, 5.316], [1.883, 4.9, 5.102], [2.812, 7.383, 0.091], [8.172, 9.43, 8.434], [0.484, 8.788, 1.289]], "O": [[2.449, 2.2, 2.638], [0.876, 6.879, 0.711], [3.704, 0.346, 1.123], [9.872, 5.622, 8.869], [8.377, 4.117, 2.292], [1.492, 8.994, 10.259], [7.113, 8.982, 6.85], [9.766, 8.085, 5.463], [9.343, 2.667, 5.269], [4.603, 8.475, 0.076], [6.981, 7.967, 9.125], [5.309, 6.281, 3.858], [0.127, 0.272, 8.892], [3.711, 3.27, 0.655], [5.116, 8.09, 5.738], [0.339, 2.197, 7.243], [1.08, 7.354, 6.923], [4.961, 9.522, 3.63], [0.627, 9.961, 6.343], [8.719, 0.699, 6.698], [8.583, 6.215, 3.528], [7.855, 2.917, 7.68], [7.043, 0.926, 4.651], [3.53, 3.936, 4.584], [3.469, 8.055, 2.286], [2.827, 1.533, 9.238], [9.855, 8.427, 8.353], [3.064, 1.723, 6.849], [7.697, 6.233, 7.245], [6.798, 6.952, 1.306], [8.166, 0.342, 9.435], [4.393, 5.816, 0.189], [2.552, 6.772, 4.865], [3.941, 3.944, 8.531], [2.782, 9.635, 8.001], [1.299, 3.64, 9.588], [5.461, 3.947, 2.926], [6.163, 2.747, 10.377], [6.428, 10.233, 1.436], [7.359, 4.119, 4.853], [0.034, 4.556, 1.042], [2.725, 5.311, 2.368], [1.273, 10.243, 2.32], [2.113, 6.215, 9.312], [0.476, 7.724, 3.459], [0.447, 4.888, 3.859], [9.91, 0.284, 4.015], [5.614, 2.821, 6.024], [10.201, 2.734, 3.057], [5.146, 5.607, 6.452], [0.387, 1.736, 0.997], [4.709, 7.085, 8.484], [1.369, 1.393, 4.793], [9.098, 3.159, 10.013], [4.783, 0.081, 6.364], [6.508, 5.255, 9.661], [8.253, 1.433, 1.415], [2.687, 9.274, 4.849], [7.625, 9.051, 3.996], [9.333, 8.964, 1.995], [9.757, 5.192, 5.851], [2.032, 4.525, 6.952], [5.376, 0.209, 9.278]], "Ta": [[3.934, 0.38, 8.121], [0.76, 1.178, 2.913], [7.521, 2.355, 5.938], [1.982, 2.916, 7.921], [6.128, 7.299, 7.274], [4.91, 4.112, 10.075], [10.404, 0.879, 5.812], [1.145, 8.248, 5.259], [3.58, 3.747, 2.542], [5.925, 7.042, 10.415], [0.844, 9.374, 8.562], [4.632, 9.615, 1.637], [9.397, 4.276, 4.107], [4.058, 7.691, 4.086], [5.357, 4.4, 5.026], [9.48, 2.938, 1.144], [9.125, 7.995, 3.591], [0.613, 5.384, 10.081]]}}, "run_times": ["melt and quench on the learned potential PET-MAD-S 1.6, 6 runs (96 to 98 atoms): 4,816 to 7,177 s each on 4 vCPUs (AMD EPYC).", "r²SCAN+rVV10 relaxation in VASP, 6 runs (96 to 98 atoms): 279 to 1,272 s each on 16 vCPUs (AMD EPYC, Intel Xeon).", "r²SCAN response to a field in VASP, 4 runs (96 to 98 atoms): 953 to 1,826 s each on 16 vCPUs (AMD EPYC, Intel Xeon).", "r²SCAN+rVV10 force constants in VASP, 4 runs (96 to 98 atoms): 474 to 863 s each on 16 vCPUs (AMD EPYC, Intel Xeon).", "r²SCAN+rVV10 elastic constants in VASP, 6 runs (96 to 98 atoms): 735 to 1,141 s each on 16 vCPUs (AMD EPYC, Intel Xeon).", "HSE06 levels in VASP, 4 runs (96 to 98 atoms): 103 to 222 s each on 16 vCPUs (AMD EPYC).", "r²SCAN optical spectrum in VASP, 4 runs (96 to 98 atoms): 419 to 1,370 s each on 16 vCPUs (AMD EPYC, Intel Xeon)."]}